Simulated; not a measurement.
{"step": "Ti(N(CH3)2)(NH2)(Cp)* → Ti(HN(CH3)2)Cp(NH)*", "abbreviations": {"Cp": "cyclopentadienyl, C5H5"}, "face": "TiN(100)", "about": "Part of a network of reactions for the thermal atomic layer deposition of TiN on itself. The slab was cut from the crystal at rev-vdW-DF2's lattice (a = 4.230 Å), and is 6.4 Å thick, with its lowest 50% of atoms held and N and Ti outermost. In rev-vdW-DF2 it had the lowest surface energy of 6 endings with the film's own formula, of 6 low-index faces that aren't polar, each in its smallest cell. In rev-vdW-DF2's tests of this slab with Cl, CO and an adatom, a finer k-mesh than the energies' moved an energy of adsorption by up to 0.03 eV (1.4%), a wider cell (where the site was the same) by 0.010 eV (0.5%), and more held layers by 0.12 eV (6.2%), where the percentages are of those energies' mean size. Its low work function can bring the program's warning of density in the vacuum, but 7.5 Å more vacuum moved the energies of NH₃, NH₂ and Br by under 0.001 eV (0.1% of their binding). Vibrations are taken on a rigid slab, so by the reduced mass the stretch of a bond to one of its N, other than H's, can be a quarter or more too low.", "method": "Plane-wave PAW DFT in our DFT code. rev-vdW-DF2 made the structures and vibrations, from starts that learned potentials proposed, and r²SCAN+rVV10, optB88-vdW and RPBE are single points on those structures. optB88-vdW is close kin to rev-vdW-DF2, so their agreement shows little, and RPBE has no dispersion, so it binds large fragments too weakly. A star marks what is adsorbed. Each fragment is alone in its cell on a clean face, where a film that grows is crowded and rough. Energies are electronic, with no zero-point energy unless they say so. The slab is Ti60N60, with its lowest 60 atoms held, in a cell of 1.34 nm² by 25 Å, with a dipole correction. Its k-mesh is 2×2 shifted for structures and 2×2 shifted for energies, which are extrapolated from a Gaussian smearing of 0.2 eV. Each energy had a search for lower electronic states. rev-vdW-DF2's also tested for a magnet, and the other methods have spin only where it found one. Wavenumbers are with the slab held still, so by the reduced mass the stretch of a bond to one of its atoms is too low, by up to about half where that atom is much the lighter. Reactants and products are each at their lowest found, and apart, from runs that aren't among those timed here. Atoms count as bonded within 1.22 times the sum of their covalent radii plus 0.1 Å, and hollows of different stacking aren't told apart.", "search": "The learned potential PET-MAD began 18 scans and 40 guesses with the bonds half made, and refined the lowest, which it also tried at 24 other places. Another learned potential climbed from 32 copies of the lowest tops. DFT tried 2 of the lowest paths, and a lower one may exist. Moves between sites and conformers are taken to be faster than the step. One calculator jumped between all these structures, which is the likely cause of any warning on its trajectory's energy.", "known_errors": ["Against 15 barriers of small molecules on Ru, Rh, Ir and NiAl, derived from measurements (three are those of functionals that match molecular beams, one of them RPBE), the mean absolute error was 0.41 eV (46% of the mean size) in rev-vdW-DF2, 0.50 (55%) in r²SCAN+rVV10, 0.35 (39%) in optB88-vdW and 0.16 (18%) in RPBE. On average rev-vdW-DF2 put the 7 from the gas 0.56 eV (77%) too low, the 5 splittings on the surface 0.29 eV (31%) too low and the 3 recombinations 0.28 eV (22%) too high. In rev-vdW-DF2, 29 differences between them of over 0.2 eV (0.87 on average) were 58% off, and 86% had the right sign. So rev-vdW-DF2 missed our pass mark (0.2 eV and 25%, with differences under 50% off and 85% right in sign). RPBE met it. Trends between faces are barely tested. No measured case had a halogen, a precursor or a large ligand, or was on Mo or a silicide.", "In all 26 whole reactions that were checked against tabulated enthalpies (of metal halides, carbonyls and RuO₄), all four methods put the way from the gaseous precursor to the film too far uphill, by a mean 1.6 to 1.9 eV a molecule (47% to 57% of the mean size). Their spread doesn't show this error, and how it's shared among the steps is unknown.", "A random 162 steps were searched again on PET-MAD alone, about three times as hard and from another seed. In rev-vdW-DF2 its top was over 0.1 eV lower (about 14% of a typical barrier) in 24, and that much higher in 11. Only 10 of the lower ones were converged saddles that lead to the products, and those were at most 0.5 eV lower.", "As a test of the program alone, VASP made r²SCAN+rVV10 single points on the same structures for 1099 steps of smaller fragments without spin. Its barriers differed from our DFT code's by a mean 0.004 eV (0.6% of their mean size), and by at most 0.03."], "outcome": "The top is a saddle that was converged on DFT's forces, with a negative curvature along its mode. DFT relaxations from its two sides gave the structures before and after it. Those could stop at 0.05 eV/Å, so either may be a shelf and no true minimum.", "top_above_the_reactants_eV": {"rev-vdW-DF2": 1.76, "r²SCAN+rVV10": 1.8, "optB88-vdW": 1.79, "RPBE": 1.68, "range": "0.12 eV, 7% of their mean size (0.04 eV without RPBE)"}, "reaction_energy_eV": {"rev-vdW-DF2": 1.13, "r²SCAN+rVV10": 1.25, "optB88-vdW": 1.14, "RPBE": 0.88, "range": "0.37 eV, 34% of their mean size (0.12 eV without RPBE)", "signs": "agree"}, "rates": {"about": "By transition-state theory, at kT/h over the highest in free energy of the top and the two sides, with no tunnelling, diffusion or count of equivalent paths. Where two fragments meet, a constant is per site, and is to be multiplied by both coverages. The adsorbate's atoms vibrate harmonically on a rigid slab, with imaginary modes and those under 50 cm⁻¹ raised to that, which understates the entropy of what is loosely bound.", "°C": [200, 300, 400], "forward": {"rev-vdW-DF2_zero_point_change_to_the_top_eV": -0.14, "rev-vdW-DF2_prefactor_over_the_top_at_300_°C_per_s": "1.6e+13", "log10_rate_constant_per_s": {"rev-vdW-DF2": [-4.1, -1.1, 1.1], "r²SCAN+rVV10": [-4.5, -1.4, 0.8], "optB88-vdW": [-4.4, -1.3, 0.9], "RPBE": [-3.2, -0.3, 1.8], "range": [1.3, 1.1, 1.0], "range_without_RPBE": [0.4, 0.3, 0.3]}}, "backward": {"rev-vdW-DF2_zero_point_change_to_the_top_eV": -0.16, "rev-vdW-DF2_prefactor_over_the_top_at_300_°C_per_s": "3.1e+12", "log10_rate_constant_per_s": {"rev-vdW-DF2": [7.4, 8.3, 9.0], "r²SCAN+rVV10": [8.3, 9.0, 9.6], "optB88-vdW": [7.2, 8.2, 8.9], "RPBE": [5.7, 6.9, 7.8], "range": [2.6, 2.1, 1.8], "range_without_RPBE": [1.1, 0.8, 0.7]}}}, "in_rev-vdW-DF2": {"apart": {"Ti(N(CH3)2)(NH2)(Cp)*": "Ti to 1 N and 4 Ti; N to 1 Ti (×2)", "Ti(HN(CH3)2)Cp(NH)*": "Ti to 1 N and 4 Ti; N to 1 Ti"}, "along_the_path": {"before": {"eV_against_the_top_on_the_structures_mesh": -1.76, "parting_N21–H22_Å": 1.02, "forming_N6–H22_Å": 3.12, "bonded": "Ti to 1 N and 4 Ti; N to 1 Ti (×2)"}, "top": {"eV_against_the_top_on_the_structures_mesh": 0.0, "parting_N21–H22_Å": 1.37, "forming_N6–H22_Å": 1.32, "bonded": "Ti to 1 N and 4 Ti; N to 1 Ti (×2)"}, "after": {"eV_against_the_top_on_the_structures_mesh": -0.56, "parting_N21–H22_Å": 2.67, "forming_N6–H22_Å": 1.04, "bonded": "Ti to 1 N and 4 Ti; N to 1 Ti (×2)"}}, "at_the_top": {"bonds_to_the_slab_Å": {"Ti1–N(s)": [2.04], "Ti1–Ti(s)": [2.82, 2.93, 3.13, 3.29], "N6–Ti(s)": [2.24], "N21–Ti(s)": [2.06]}, "own_bonds_Å": {"C2–N6": 1.47, "N6–C7": 1.47, "Ti1–C11": 2.35, "Ti1–C13": 2.42, "C11–C13": 1.42, "Ti1–C15": 2.42, "C13–C15": 1.42, "Ti1–C17": 2.37, "C15–C17": 1.42, "Ti1–C19": 2.32, "C11–C19": 1.43, "C17–C19": 1.43, "Ti1–N21": 1.94, "Ti1–H22": 2.0, "N6–H22": 1.32}, "bader_charge_e": -0.26, "bader_charges_e": {"Ti1": 1.46, "C2": 0.31, "N6": -1.1, "C7": 0.29, "C11": -0.13, "C13": -0.13, "C15": -0.15, "C17": -0.17, "C19": -0.22, "N21": -1.3}, "work_function_eV": {"clean": 3.18, "with_it": 2.98}, "d_band_centre_of_the_bonded_atoms_when_clean_eV": 0.79, "largest_move_of_a_slab_atom_Å": 0.23, "wavenumbers_cm-1": "1409i 49 67 76 91 101 131 151 155 188 205 231 266 288 293 319 341 366 423 447 501 586 596 598 638 735 753 767 775 819 828 850 874 898 990 999 1019 1045 1049 1052 1091 1107 1111 1192 1241 1273 1340 1360 1360 1400 1414 1417 1421 1433 1447 1454 1716 2850 2865 2899 2905 2970 2990 3103 3121 3132 3137 3147 3409", "structure_Å": "Ti1 0.00 0.00 2.06; C2 0.73 2.97 3.01; H3 -0.31 2.83 2.68; H4 0.81 2.74 4.09; H5 0.98 4.04 2.87; N6 1.65 2.14 2.21; C7 3.02 2.46 2.65; H8 3.12 2.37 3.75; H9 3.28 3.50 2.38; H10 3.74 1.76 2.19; C11 -0.44 -1.62 3.72; H12 0.20 -2.49 3.77; C13 -0.24 -0.41 4.43; H14 0.57 -0.19 5.12; C15 -1.28 0.49 4.06; H16 -1.41 1.51 4.43; C17 -2.11 -0.16 3.12; H18 -3.00 0.26 2.65; C19 -1.59 -1.47 2.89; H20 -2.06 -2.27 2.32; N21 1.87 -0.51 2.12; H22 1.79 0.84 2.36; H23 2.36 -1.04 2.84; Ti(s) -0.97 -1.55 -0.08; Ti(s) 2.00 -0.76 0.07; Ti(s) -1.71 1.45 -0.11; Ti(s) 1.30 2.21 0.00; N(s) 0.14 0.33 0.05"}}, "notes": ["Past the top further bonds part, to give TiCp(NH)* + HN(CH3)2*, so the path doesn't end at the equation's products, and any backward rate follows only from detailed balance."], "run_times": ["a search for a fragment's poses with the learned potential PET-MAD (143 atoms): 1,071 s on 16 vCPUs (AMD EPYC).", "a search for a step's saddles with the learned potential PET-MAD (143 atoms): 1,574 s on 16 vCPUs (Intel Xeon).", "rev-vdW-DF2 search for a saddle and its ends in our DFT code, with the learned potential PET-MAD choosing the steps (143 atoms): 1,559 s on 16 vCPUs (AMD EPYC).", "rev-vdW-DF2 relaxation of a slab in our DFT code (120 atoms): 53 s on 16 vCPUs (AMD EPYC).", "rev-vdW-DF2 single point on a slab in our DFT code, with a search for lower electronic states, 3 runs (120 to 143 atoms): 85 to 949 s each on 16 vCPUs (AMD EPYC, Intel Xeon).", "r²SCAN+rVV10 single point on a slab in our DFT code, with a search for lower electronic states, 2 runs (120 to 143 atoms): 297 to 517 s each on 16 vCPUs (Intel Xeon).", "optB88-vdW single point on a slab in our DFT code, with a search for lower electronic states, 2 runs (120 to 143 atoms): 48 to 63 s each on 16 vCPUs (AMD EPYC, Intel Xeon).", "RPBE single point on a slab in our DFT code, with a search for lower electronic states, 2 runs (120 to 143 atoms): 45 to 55 s each on 16 vCPUs (Intel Xeon).", "searches for saddles and their ends with a learned potential, and not DFT (143 atoms): 18 s on one shared H100.", "rev-vdW-DF2 force constants of an adsorbate by finite differences in our DFT code, 4 runs (143 atoms): 988 to 1,516 s each on 16 vCPUs (AMD EPYC, Intel Xeon)."]}